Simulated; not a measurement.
{"formula": "TiNiSb", "space_group": "F-43m", "property": "relaxed structure and ground state", "method": {"name": "optB88-vdW", "program": "VASP 6.6.1", "in_general": "The crystal is relaxed with density functional theory in VASP, a plane-wave PAW code, using optB88-vdW, a nonlocal van der Waals functional, with spin. DFT starts from a learned potential's guess (PET-MAD or PET-OMat) where that lies near the starting structure, and from the starting structure too where the guess goes far. A few collinear magnetic orders are tried wherever a moment survives, and the relaxation keeps the starting symmetry unless such an order lowers it. All this is at 0 K, for perfectly ordered crystals, without zero-point energy, spin–orbit coupling or a Hubbard U. VASP gives the energies, forces and stresses, and our own optimiser moves the atoms and the cell, with the stress corrected for the finite cutoff."}, "structure": {"cell": {"a": 5.946}, "sites": [["Ti", "4a", 0, 0, 0], ["Ni", "4c", 0.25, 0.25, 0.25], ["Sb", "4b", 0.5, 0.5, 0.5]], "relaxed_in": "optB88-vdW", "starting_structure": "a measured one from the Crystallography Open Database", "before_relaxation": {"space_group": "F-43m", "cell": {"a": 5.878}, "sites": [["Ti", "4a", 0, 0, 0], ["Ni", "4c", 0.25, 0.25, 0.25], ["Sb", "4b", 0.5, 0.5, 0.5]]}}, "values": {"volume_Å3_per_atom": 17.51, "density_g_per_cm3": 7.22, "formation_energy_eV_per_atom": -0.486, "band_gap_eV": 0.0, "magnetic_order": "none"}, "measured": ["Measured at an unlisted temperature: a = 5.878 Å (Acta Physica Polonica, A 44, 147, 1973; COD 1539550). The relaxed volume is 3.5% larger."], "notes_on_the_results": {"notes": ["Relaxed TiNiSb: space group F-43m, 3 atoms in the primitive cell, 17.51 Å³ per atom, 7.22 g/cm³", "Neighbours: Ti has 4 Ni at 2.57 Å and 6 Sb at 2.97 Å. Ni has 4 Ti at 2.57 Å and 4 Sb at 2.57 Å. Sb has 4 Ni at 2.57 Å and 6 Ti at 2.97 Å.", "Formation energy: −0.486 eV per atom, from hcp Ti (space group P6_3/mmc), ferromagnetic fcc Ni (space group Fm-3m) and rhombohedral Sb (space group R-3m).", "Magnetism: no moments. No lower state came from starting with parallel or opposed spins.", "Band gap (optB88-vdW): none, so it is a metal. The density of states at the Fermi level, averaged over about 0.1 eV, is 1.12 per eV per atom."]}, "run_times": {"this_calculation": ["VASP, optB88-vdW single point, 12 runs (light settings): from 17 s (3 atoms, 432 k-points) to 2.6 min (6 atoms, 256 k-points, spin-polarised) on 16 vCPUs, summing to 14 min.", "The learned potential PET-OMat, finite-difference Hessian to precondition DFT's relaxation, 2 runs (3 atoms): 9 s each on 4 vCPUs (AMD EPYC).", "VASP, optB88-vdW relaxation, 2 runs (3 atoms, 3 steps): 82 s (7×7×7 k-mesh) and 2.0 min (13×13×13 k-mesh) on 16 vCPUs.", "VASP, optB88-vdW single point with band energies (3 atoms, 1,024 k-points, bands at 83 k-points): 43 s on 16 vCPUs (Intel Xeon).", "Together these used 4.9 vCPU-hours."]}}